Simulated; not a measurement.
{"formula": "LiC5H3O4N2·H2O", "space_group": "P1", "property": "lattice thermal conductivity", "of": {"temperature_K": 300}, "method": {"name": "the phonons' Boltzmann equation with three-phonon, four-phonon and isotope scattering, and wave-like tunnelling between branches, on forces from r²SCAN+rVV10", "program": "The DFT code, phono3py 4.13 and FourPhonon 1.3, with our own scripts for the force constants", "known_error": "In our tests near 300 K, some in PBEsol, crystals that were too anharmonic for this method or had imaginary modes came out at 0.3 to 4 times the measured value."}, "notes": ["An element's sites are numbered in the order in which the structure lists them.", "Wavevectors q are in the reciprocal axes of the conventional cell.", "The remaining notes are on the crystal's structure and ground state.", "The gap in r²SCAN+rVV10 is typically 20 to 30% too narrow, by our tests."], "caution": "Some of these results are doubtful; see the notes after them.", "structure": {"cell": {"a": 4.912, "b": 5.221, "c": 6.661, "alpha": 88.79, "beta": 78.18, "gamma": 78.93}, "sites": [["Li", "1a", 0.0007, 0.0003, 0.0029], ["C", "1a", 0.3885, 0.2966, 0.741], ["C", "1a", 0.6463, 0.2141, 0.387], ["C", "1a", 0.7614, 0.5241, 0.6031], ["C", "1a", 0.8115, 0.4026, 0.4173], ["C", "1a", 0.9214, 0.7272, 0.6542], ["O", "1a", 0.1267, 0.7713, 0.5199], ["O", "1a", 0.1964, 0.2592, 0.8818], ["O", "1a", 0.3054, 0.7877, 0.1178], ["O", "1a", 0.6753, 0.0913, 0.2235], ["O", "1a", 0.8339, 0.8317, 0.8277], ["N", "1a", 0.4446, 0.1701, 0.5542], ["N", "1a", 0.5569, 0.4699, 0.7596], ["H", "1a", 0.232, 0.7457, 0.2608], ["H", "1a", 0.3216, 0.0331, 0.5415], ["H", "1a", 0.4466, 0.8915, 0.1306], ["H", "1a", 0.5104, 0.5739, 0.8962], ["H", "1a", 0.9727, 0.4434, 0.2906]], "relaxed_in": "r²SCAN+rVV10", "starting_structure": "a measured one from the Crystallography Open Database"}, "values": {"conductivity_W_per_m_K": null}, "ground_state": {"method": "r²SCAN+rVV10", "program": "dft", "energy_above_hull_meV_per_atom": 84, "magnetic_order": "none"}, "notes_on_the_results": {"notes": ["The conductivity isn't settled, since the calculation gives its phonons a mean width of 11.0% of their frequencies, which is too wide for the method, whose limit is 8%. That width may be the method's error, since the crystal has stiff bonds, with phonons up to 3567 cm⁻¹, and where such bonds swing, as in a molecular ion, this method can overstate four-phonon scattering. Without four-phonon scattering, whose calculated rates are unsure once they are so high, the mean width would be 2.3%. The fitted force constants give no imaginary phonon.", "Much of the heat would pass by tunnelling between modes, which this method overestimates in a crystal of weakly bound layers, chains or molecules. The solution itself came to 2.01 W/(m K), as a mean over directions. That and the figures below may be far off, and count as no values. In our tests, crystals that were too anharmonic mostly came out at 0.4 to 0.9 times their measured conductivities, but CuI at 4 times. The force constants were fitted to the forces in 296 randomly displaced supercells, with Born charges found by perturbation theory with r²SCAN.", "By direction, the solution came to 2.11 W/(m K) along a, 2.34 along b and 1.95 along c, and its principal values are 0.65, 2.18 and 3.22. The lowest lies 45° from the normal to a and c. The lowest isn't settled, since much of it is tunnelling between modes, which this method overestimates across weakly bound layers or chains.", "The heat capacity is 2.03 MJ/(m³ K). In displacements as large as classical thermal motion's, the cubic forces are 13% of the harmonic ones. The strongest bonds set that figure, which says little of a loosely held atom. Over all the modes, most of which carry little heat, the phonons' widths are on average 11.0% of their frequencies, and would be 2.3% without four-phonon scattering. Four-phonon collisions make 38% of the scattering of those that carry the heat.", "Half of the heat is carried by phonons below 51 cm⁻¹, and nine tenths below 102, in a spectrum that reaches 3567 and whose widest gap runs from 1784 to 3117. Half is carried by free paths of over 14 nm, in modes that hold 0.69% of the heat capacity. Half is carried by phonons that are faster than 3.4 km/s, and half by those that live longer than 4.0 ps. These medians follow whichever modes still carry the heat, so more scattering can raise them.", "By frequency, in steps of 25 cm⁻¹ from zero, the shares of the heat are 7, 40, 33, 10, 2, 1, 1, 1, 1 and 1%, with 5% above 250. By branch, counted from the lowest at each wavevector, the first 6 carry 25, 41, 23, 2, 1 and 1%, and the other 48 together 8%.", "These are the 8 modes with the largest shares of the heat on this mesh of 441 wavevectors, each with its number of equivalent wavevectors, its frequency, speed and lifetime, and their joint share: branch 3 at q = (0, 1/7, 0), ×2, 53 cm⁻¹, 7.5 km/s, 6.1 ps, 5.9%; branch 2 at q = (0, 1/7, 0), ×2, 30 cm⁻¹, 3.9 km/s, 18 ps, 4.9%; branch 3 at q = (1/9, 0, 0), ×2, 42 cm⁻¹, 6.9 km/s, 6.5 ps, 4.3%; branch 2 at q = (1/9, 0, 0), ×2, 27 cm⁻¹, 4.0 km/s, 15 ps, 3.4%; branch 2 at q = (0, 0, 1/7), ×2, 28 cm⁻¹, 3.9 km/s, 17 ps, 3.4%; branch 2 at q = (1/9, 1/7, 0), ×2, 44 cm⁻¹, 4.1 km/s, 8.9 ps, 2.3%; branch 3 at q = (0, 1/7, −1/7), ×2, 55 cm⁻¹, 6.3 km/s, 4.0 ps, 2.2%; branch 1 at q = (0, 0, 1/7), ×2, 11 cm⁻¹, 2.9 km/s, 17 ps, 1.8%. The modes nearest Γ also stand for the longer waves that the mesh misses, so their shares, and those of the lowest frequencies, depend on the mesh. The four-phonon rates are sampled at random, so the lifetime and share of a mode that is scattered mostly that way can be far off.", "It would be 73% higher without four-phonon scattering, the same with one isotope of each element, and the same by relaxation times. Tunnelling between modes gives 31% of it, or 0.63 W/(m K), which is left out of the shares of the heat above. Our own correction for the longest sound waves, which phono3py's mesh samples poorly, gives 13% of the conductivity. In grains of 100 nm, whose walls scatter every phonon, it is 1.75 W/(m K), or 87% as much. That includes 0.63 W/(m K) of tunnelling, which was calculated again with the walls' scattering added to the modes' widths. Of the heat in those grains, tunnelling aside, half is carried below 53 cm⁻¹ and nine tenths below 130, and the lowest three branches carry 86%. Tunnelling isn't calculated again for the mean values without four-phonon scattering and with one isotope of each element, but is held at 0.63 W/(m K).", "By the fitted force constants, the lowest optical mode at Γ is 94 cm⁻¹, with 70% of its kinetic energy on O (26% on O4 and 16% on O5) and 21% on C; and the lowest mode of the waves that double the cell, at q = (0, 0, 1/2), is 40 cm⁻¹, with 51% of its kinetic energy on O (18% on O5 and 17% on O2), 26% on C and 17% on N (11% on N2). A mode can be low because its atoms are heavy, so these shares needn't show which atom is held most loosely.", "At 300 K its phonons are strongly damped. Heat then also shifts their frequencies, which is left out, and can change the value by a third or more. The widths and the four-phonon share may be too high, and the conductivity too low, since the crystal has stiff bonds, with phonons up to 3567 cm⁻¹, and where such bonds swing, as in a molecular ion, this method can overstate four-phonon scattering. Hydrogen's zero-point motion is large, and its effect on the force constants is left out. In our test, r²SCAN gave LiH 1.5 times its measured conductivity, and NaH 3 times a pressed pellet's.", "A separate calculation of its harmonic spectrum, by frozen waves, found no imaginary mode at its own wavevectors."]}, "run_times": {"this_property": ["Drawing of randomly displaced supercells: 7 s on 4 vCPUs (Intel Xeon).", "r²SCAN+rVV10 single point, 272 runs: from 4 s (54 atoms, 2×2×2 k-mesh) to 11 s (90 atoms, 2×2×2 k-mesh) on 16 vCPUs (AMD EPYC), summing to 33 min.", "r²SCAN+rVV10 single point, 28 runs: from 8 s (54 atoms, 4 k-points) to 14 s (54 atoms, 6 k-points) on 4 vCPUs (AMD EPYC), summing to 4.9 min.", "r²SCAN DFPT permittivity and Born charges with their ground state (18 atoms, 60 k-points, further k-points of its own for the field's response): 13 s on 16 vCPUs (AMD EPYC).", "phono3py and FourPhonon, phonon Boltzmann transport with three-phonon scattering and randomly sampled four-phonon processes, after a fit of force constants to given forces (18 atoms, 441 three-phonon q-points): 34 min on 32 vCPUs (AMD EPYC).", "Together these used 27 vCPU-hours."]}}